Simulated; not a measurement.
{"formula": "Ho2Ni12As7", "space_group": "P-6", "property": "orbital make-up of the electronic states", "method": {"name": "r²SCAN, with Löwdin's projections of the states", "program": "our DFT code", "known_error": "In our tests on 61 crystals, our DFT code and VASP agreed within 0.05 eV on a centre and 1 point on a share nine times in ten, but another choice of orbitals often changes a share by 10 to 60% of itself, and typically moves a centre by 0.1 eV, or by 0.3 for an early metal's d and 0.7 for a metal's p."}, "notes": ["Our DFT code projects the states on free atoms' orbitals, made orthogonal by Löwdin's method, and our own script averages over energy, so counts and shares are approximate.", "A shell's centre is the mean energy of the middle 80% of its filled states, over all its element's atoms, and its marks are the means around their 10% and 90% points. Its count includes its share of the bonds, so a formally empty shell has one too.", "Energies are from the Fermi level, and states are counted down to −12 eV, or −17 for Ho 5d, As 4s and As 4p. A shell may have gaps between its marks, so its centre is a mean and needn't be a level. Weight in a distant band can pull a mark far out, and the centre too.", "Densities of states are of both spins, and are converged to about 5%, except beside narrow peaks and in dips. Those at the Fermi level are averaged over about 0.1 eV, so beside a steep edge they take in its tail.", "The rest of the states lies in shells that aren't named, such as most elements' outer s, or in no orbital, as between the atoms. Most metals' empty p shells aren't projected on, so their neighbours' counts and shares take in part of that weight.", "The d shell of Ho is wide enough to take in part of the neighbours' states, so its weight in the filled states and at the Fermi level can be too high.", "The remaining notes are on the crystal's structure and ground state.", "Ho is calculated as trivalent, with its 4f electrons held in the core, so their moment and levels are left out. Its PAW file is pslibrary's, regenerated with an added f projector that was set by agreement with VASP."], "structure": {"cell": {"a": 9.278, "c": 3.795}, "sites": [["Ho", "1a", 0, 0, 0], ["Ho", "1d", "1/3", "2/3", 0.5], ["Ni", "3j", 0.1037, 0.3917, 0], ["Ni", "3j", 0.3873, 0.2054, 0], ["Ni", "3k", 0.0437, 0.76, 0.5], ["Ni", "3k", 0.5516, 0.1225, 0.5], ["As", "1e", "2/3", "1/3", 0], ["As", "3j", 0.0719, 0.6226, 0], ["As", "3k", 0.2599, 0.0357, 0.5]], "relaxed_in": "r²SCAN", "starting_structure": "a calculated one from the Materials Project"}, "values": {"filled_shells": {"Ho 5d": {"electrons_per_atom": 2.4, "centre_eV": null, "lower_mark_eV": null, "upper_mark_eV": -0.4}, "Ni 3d": {"electrons_per_atom": 8.9, "centre_eV": -2.14, "lower_mark_eV": -4.1, "upper_mark_eV": -0.8}, "As 4s": {"electrons_per_atom": 1.6, "centre_eV": -12.66, "lower_mark_eV": -13.6, "upper_mark_eV": -8.7}, "As 4p": {"electrons_per_atom": 3.8, "centre_eV": -5.07, "lower_mark_eV": -7.0, "upper_mark_eV": -2.0}}, "states_at_the_fermi_level_per_eV_per_atom": 0.52, "mean_states_per_eV_per_atom_in_ranges_from_the_fermi_level": {"−1.5 to 0 eV": 0.99, "−0.3 to 0 eV": 0.76, "0 to 0.3 eV": 0.4, "0 to 1.5 eV": 0.41}, "shares_at_the_fermi_level_percent": {"Ni 3d": 67, "As 4p": 19, "Ho 5d": 9, "As 4s": 2, "the rest": 4}, "states_at_the_fermi_level_per_eV_per_atom_of_its_element": {"Ho 5d": 0.47, "Ni 3d": 0.6, "As 4s": 0.023, "As 4p": 0.29}}, "ground_state": {"method": "r²SCAN", "program": "our DFT code", "energy_above_hull_meV_per_atom": 0, "magnetic_order_without_4f_moments": "none"}, "notes_on_the_results": {"notes": ["Part of Ho 5d lies far down, among the s bands, which pull its lower mark down to −10.1 eV, and can pull its centre too, which comes out at −3.40 eV, so neither is given as a value.", "Within 1.5 eV of the Fermi level the density of states, per eV and atom and averaged over about 0.1 eV, is highest (2.36) at the lower end of that range. Within 1.5 eV of the Fermi level it is lowest (0.29) at the upper end of that range."]}, "run_times": {"this_property": ["Our DFT code, r²SCAN single point with density of states (21 atoms, 225 k-points, 1,088-point k-mesh for the density of states): 1.7 min on 16 vCPUs (AMD EPYC)."]}}